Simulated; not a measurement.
{"formula": "MgMnAu6", "space_group": "C2/m", "property": "relaxed structure and formation energy", "method": {"name": "r²SCAN", "program": "dft", "known_error": "On magnetic metals in our tests, it missed measured formation enthalpies by 0.08 eV per atom and volumes by 2% on average. Its competing phases and elements may have used any of our builds. Put on one zero, their energies agreed within 0.13 meV per atom in nine of ten, but about one magnetic run in fifty ended in another state."}, "notes": ["A learned potential took the relaxation's first steps, and DFT finished it. No distortion of lower symmetry was looked for, except any that an order of spins or orbitals brings, so the crystal may be unstable against one.", "The values with spin–orbit coupling rest on a further run, with no atom moved and the spins started along c. All the others leave it out.", "The hull is built from a list of measured and predicted phases of these elements, in the same method. Most of those were relaxed by a learned potential and then loosely by DFT, which in a few left the potential's cell as it was.", "In our tests the cohesive energies of 22 transition metals missed by 0.4 eV per atom on average, and a compound carries its elements' errors in proportion.", "The states at the Fermi level are averaged over about 0.1 eV.", "A label such as Au1 counts that element's sites, in the structure's order.", "The formation energy is relative to hcp Mg, antiferromagnetic δ-Mn (lower in r²SCAN than its usual form) and fcc Au.", "Our list of phases has no other structure of this formula, so none was compared.", "r²SCAN can give a metal moments that are too large, or that the real one lacks, and can choose the wrong order."], "values": {"formation_energy_eV_per_atom": -0.311, "energy_above_hull_meV_per_atom": 12, "cohesive_energy_eV_per_atom": 3.5, "band_gap_eV": 0.0, "states_at_fermi_level_per_eV_per_atom": 0.3, "unenhanced_sommerfeld_coefficient_mJ_per_K2_per_mol_of_atoms": 0.71, "density_g_per_cm3": 15.28, "volume_Å3_per_atom": 17.13, "magnetic_order": "antiferromagnetic", "kind_of_order_is_decided_in_this_method": true, "net_moment_μB_per_formula_unit": 0.0, "formation_energy_with_spin_orbit_eV_per_atom": -0.321, "band_gap_with_spin_orbit_eV": 0.0, "states_at_fermi_level_with_spin_orbit_per_eV_per_atom": 0.31, "dimensions_of_bonding": 3, "is_polar": false, "nearest_neighbours_Å": {"Au–Au": 2.87, "Mn–Au": 2.88, "Mg–Au": 2.89}, "neighbours": {"Mg": "12 Au at 2.89 to 2.92 Å [cuboctahedron]", "Mn": "12 Au (4 at 2.88, 6 at 2.89 and 2 at 2.90 Å) [cuboctahedron]", "Au1": "8 Au at 2.88 to 2.91 Å, 1 Mn at 2.89 Å and 3 Mg (2 at 2.90 and 1 at 2.91 Å) [cuboctahedron]", "Au2": "8 Au at 2.87 to 2.91 Å, 3 Mn (2 at 2.89 and 1 at 2.90 Å) and 1 Mg at 2.92 Å [cuboctahedron]", "Au3": "2 Mn at 2.88 Å, 8 Au (4 at 2.89 and 4 at 2.91 Å) and 2 Mg at 2.89 Å [cuboctahedron]"}, "lowest_mixture_of_other_formulas": [{"formula": "Mg3Au10", "space_group": "P6_3/m", "share_of_atoms": 0.542, "formation_energy_eV_per_atom": -0.382, "structure_is_by_analogy": true}, {"formula": "MnAu2", "space_group": "I4/mmm", "share_of_atoms": 0.25, "formation_energy_eV_per_atom": -0.299, "structure_is_from": "the Materials Project"}, {"formula": "MnAu4", "space_group": "I4/m", "share_of_atoms": 0.208, "formation_energy_eV_per_atom": -0.199, "structure_is_from": "the Materials Project"}], "energy_above_that_mixture_meV_per_atom": 12}, "structure": {"cell": {"a": 9.204, "b": 4.069, "c": 8.168, "beta": 116.36}, "sites": [["Mg", "2a", 0, 0, 0], ["Mn", "2c", 0, 0, 0.5], ["Au", "4i", 0.2501, 0, 0.8734], ["Au", "4i", 0.2509, 0, 0.377], ["Au", "4i", 0.4985, 0, 0.2503]], "relaxed_in": "r²SCAN", "before_relaxation": {"source": "a calculated one from the Alexandria database", "space_group": "C2/m", "cell": {"a": 9.263, "b": 4.078, "c": 8.31, "beta": 116.52}, "sites": [["Mg", "2a", 0, 0, 0], ["Mn", "2c", 0, 0, 0.5], ["Au", "4i", 0.2504, 0, 0.873], ["Au", "4i", 0.2523, 0, 0.3785], ["Au", "4i", 0.4987, 0, 0.2507]]}}, "run_times": {"relaxation_and_ground_state": ["The learned potential PET-OMat, first guess at the structure, which DFT may not use (8 atoms): 11 s on 4 vCPUs (AMD EPYC).", "r²SCAN single point (8 atoms, 72 k-points, spin-polarised): 11 s on 4 vCPUs (AMD EPYC).", "r²SCAN single point, 11 runs (spin-polarised): from 9 s (8 atoms, 384 k-points, light settings) to 69 s (32 atoms, 108 k-points, light settings) on 16 vCPUs (AMD EPYC), summing to 4.7 min.", "r²SCAN relaxation, 4 runs (spin-polarised): from 16 s (8 atoms, 288 k-points, 5 steps) to 71 s (16 atoms, 384 k-points, 5 steps) on 16 vCPUs (AMD EPYC), summing to 2.6 min.", "r²SCAN single point with band energies (16 atoms, 384 k-points, bands at 229 k-points, spin-polarised): 73 s on 16 vCPUs (AMD EPYC).", "r²SCAN single point with density of states (16 atoms, 98 k-points, 784-point k-mesh for the density of states, spin-polarised): 33 s on 16 vCPUs (AMD EPYC).", "r²SCAN+SOC single point with density of states (16 atoms, 98 k-points, 784-point k-mesh for the density of states): 2.7 min on 16 vCPUs (AMD EPYC).", "Together these used 3.2 vCPU-hours."]}}